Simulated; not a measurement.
{"formula": "La4Y3ScTe8", "space_group": "R-3m", "property": "Bader charges", "method": {"name": "r²SCAN+rVV10, with Bader's analysis of the density", "program": "our DFT code", "known_error": "In our tests on over 100 crystals, our DFT code's and VASP's mean charges of an element differed by 0.01 e in the median, and by about 0.3 e at most, in perchlorates, where our DFT code's match a calculation with all the electrons."}, "notes": ["A Bader charge is not an oxidation state: in a salt it's usually smaller, and in an alloy it also counts how the atoms share the space.", "Our own script averages the atoms' charges, and gives any maximum of the density on a bond between two like atoms of a non-metal or metalloid to those atoms.", "Electrons between the atoms, as in an electride, count as an atom's unless the density has a maximum there.", "The values leave out spin–orbit coupling."], "values": {"mean_charges_e": {"La": 1.43, "Y": 1.67, "Sc": 1.53, "Te": -1.54}, "mean_basin_volumes_Å3": {"La": 25.0, "Y": 17.1, "Sc": 13.3, "Te": 41.0}}, "structure": {"cell": {"a": 8.786, "c": 22.096}, "sites": [["La", "3a", 0, 0, 0], ["La", "9e", 0.5, 0, 0], ["Y", "9d", 0.5, 0, 0.5], ["Sc", "3b", 0, 0, 0.5], ["Te", "6c", 0, 0, 0.2442], ["Te", "18h", 0.1632, 0.8368, 0.576]], "relaxed_in": "r²SCAN+rVV10", "starting_structure": "a calculated one from the Alexandria database"}, "ground_state": {"method": "r²SCAN+rVV10", "program": "our DFT code", "energy_above_hull_meV_per_atom": 25, "magnetic_order": "none"}, "run_times": {"this_property": ["Our DFT code, r²SCAN+rVV10 single point with Bader charges (16 atoms, 448 k-points): 42 s on 16 vCPUs (Intel Xeon)."]}}